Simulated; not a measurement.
{"formula": "MgFe2F6", "space_group": "Pnnm", "property": "band gap and magnetic moments under pressure", "method": {"name": "r²SCAN+U (U = 2.5 eV on Fe), from cells of slightly less and more volume with the shape and atoms relaxed, at 0 K", "program": "dft", "known_error": "In our tests of r²SCAN on nine mostly stiff crystals without moments, the gap's dE/d ln V was on average 1.0 eV from the measured one and its dE/dP 7 meV per GPa, though a soft crystal's error per GPa can be many times that, and those tests say nothing of a magnet's slopes."}, "notes": ["The remaining notes are on the crystal's structure and ground state.", "In our tests on five chlorides and bromides, the gap in r²SCAN with a U was up to 1.5 eV too narrow. We have tested no fluoride, whose gap may be several eV too narrow.", "r²SCAN+U can choose the wrong magnetic order, or give one to a crystal that really has none."], "caution": "Some of these results are doubtful; see the notes after them.", "structure": {"cell": {"a": 4.854, "b": 5.401, "c": 8.574}, "sites": [["Mg", "2a", 0, 0, 0], ["Fe", "4f", 0, 0.5, 0.1882], ["F", "4g", 0.1958, 0.32, 0], ["F", "8h", 0.2223, 0.8417, 0.168]], "relaxed_in": "r²SCAN+U (U = 2.5 eV on Fe)", "starting_structure": "a calculated one from the Alexandria database"}, "values": {"gap_slope_with_pressure_meV_per_GPa": 9.7, "gap_slope_with_log_volume_eV": -0.56, "least_direct_gap_slope_with_log_volume_eV": -0.52, "log_moment_slope_with_log_volume": 0.02, "hydrostatic_bulk_modulus_GPa": 57.5}, "ground_state": {"method": "r²SCAN+U", "program": "dft", "energy_above_hull_meV_per_atom": 55, "band_gap_eV": 3.11, "magnetic_order": "antiferromagnetic"}, "notes_on_the_results": {"notes": ["With 2% less and more volume (steps of 0.02 in ln V), and the shape and atoms relaxed, in the same magnetic order, the pressure changes by +1.16 and −1.14 GPa, which is a bulk modulus of 57.5 GPa. Each 1% of volume changes a by 0.89%, b by 0.10% and c by 0.00%.", "The r²SCAN+U gap changes by +11 meV when squeezed and by −12 meV when stretched, so dE/d ln V is −0.56 eV and dE/dP is 9.7 meV per GPa.", "The least direct gap changes by +10 meV when squeezed and by −11 meV when stretched, so its dE/d ln V is −0.52 eV and its dE/dP is 9.1 meV per GPa.", "The integral of the spin density's size, which is 0.88 μB per atom, changes by −0.04% when squeezed and by +0.04% when stretched, so d ln m/d ln V is 0.02.", "Its elastic constants didn't settle whether the structure is mechanically stable, and these results are for it with its symmetry kept.", "A slope of under 1 eV in the volume is within the method's error, so even its sign is unsure."]}, "run_times": {"this_property": ["r²SCAN+U relaxation in a fixed cell, 8 runs (18 atoms, 180 k-points, spin-polarised): from 21 s (1 step) to 51 s (4 steps) on 16 vCPUs (AMD EPYC), summing to 4.6 min.", "r²SCAN+U single point with band energies, 3 runs (18 atoms, 180 k-points, spin-polarised): from 19 s (bands at 68 k-points) to 26 s (bands at 69 k-points) on 16 vCPUs (AMD EPYC), summing to 64 s.", "Together these used 90 vCPU-minutes."]}}